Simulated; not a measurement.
{"formula": "K2TlCrI6", "space_group": "R-3", "property": "refractive index and optical absorption", "method": {"name": "r²SCAN+U+rVV10 by independent particles, moved to HSE06's gap, without excitons, local fields, phonons or spin–orbit coupling", "program": "dft", "known_error": "We have no test on magnets, and in our tests on 54 other crystals with direct gaps over 1.2 eV, it missed the refractive index measured below the gap by 3% on average."}, "notes": ["Spin–orbit coupling, which is left out, narrows the band gap by an estimated 0.10 eV, and may move the onsets by as much.", "The onsets share the error of HSE06's gap. In our tests on 44 magnetic insulators of 3d metals, HSE06 missed the measured gap, mostly an edge of absorption, by 0.7 eV on average, and was usually too wide.", "The remaining notes are on the crystal's structure and ground state.", "In our tests on five chlorides and bromides, the gap in r²SCAN with a U was up to 1.5 eV too narrow.", "With spin–orbit coupling a gap in r²SCAN+U+rVV10 is usually too narrow, so it needn't be nearer the real one than the gap without.", "r²SCAN+U+rVV10 can choose the wrong magnetic order, or give one to a crystal that really has none."], "caution": "Some of these results are doubtful; see the notes after them.", "values": {"refractive_index_at_long_wavelengths": 2.23, "electronic_permittivity": 4.99, "refractive_index_at_589_nm": 2.6, "refractive_index_at_589_nm_by_polarisation": {"across c": 2.5, "along c": 2.8}, "birefringence_at_long_wavelengths": 0.051, "birefringence_at_589_nm": 0.975, "abbe_number": null, "onset_of_direct_absorption_at_1_per_μm_eV": 1.82, "onset_above_band_gap_eV": 0.05, "onset_of_direct_absorption_at_10_per_μm_eV": 1.96, "direct_absorption_at_589_nm_per_μm": 23, "efficiency_of_an_ideal_solar_cell_0.5_μm_thick_by_direct_absorption_percent": 25.7}, "structure": {"cell": {"a": 8.563, "c": 19.184}, "sites": [["K", "6c", 0, 0, 0.2654], ["Tl", "3a", 0, 0, 0], ["Cr", "3b", 0, 0, 0.5], ["I", "18f", 0.0469, 0.4297, 0.2489]], "relaxed_in": "r²SCAN+U+rVV10 (U = 1 eV on Cr)", "starting_structure": "a calculated one from the Alexandria database"}, "ground_state": {"method": "r²SCAN+U+rVV10", "program": "dft", "energy_above_hull_meV_per_atom": 59, "magnetic_order": "antiferromagnetic"}, "notes_on_the_results": {"notes": ["Every transition is moved up by 0.59 eV, which makes the least direct gap 1.81 eV, as in HSE06. The band gap in HSE06 is 1.78 eV, and without phonons nothing is absorbed between the two.", "The transition across r²SCAN+U+rVV10's least direct gap is weak: its Kane energy 2|p|²/m is 0.11 eV, as a mean over polarisations (0.16 across c and 0.00 along c). The first transition at that point whose mean Kane energy is 1 eV or more lies 2.72 eV higher.", "Some polarisation reaches 1 per μm at 1.81 eV, and at 1.91 eV all of them do, a spread of 0.11 eV. By axis, it is first reached at 1.81 eV across c and 1.87 eV along c.", "Up to 9 eV, the mean ε₂, smoothed by 0.1 eV, has peaks of 4.3 at 2.1 eV, 3.4 at 2.5 eV, 4.1 at 4.4 eV and 5.6 at 8.0 eV.", "Light of 589 nm lies above the direct gap, so the index there is the real part of a complex one, which we haven't tested and which can change fast with the wavelength. The mean index doesn't rise from 656 nm to 486, where it is 2.93 and 2.17, so it has no Abbe number.", "Sunlight (AM1.5G) offers 20.3 mA/cm² above the band gap of 1.78 eV, of which a film 500 nm thick on a mirror, with no reflection at its front, absorbs 18.9. With only the radiative loss of a perfect absorber with that gap, a film's efficiency would be 25.7%.", "In a magnet one shift for all transitions is crude, and those within an ion's own shell, which colour many such crystals, are missing. Its magnetic order, with its orbitals, has less symmetry than the given structure, and so adds to any difference between polarisations. Domains, or warmth, would average that part out. If p, d or f levels of Tl and I form a band edge, spin–orbit coupling mixes them, which can brighten a weak or forbidden transition, though not one that parity forbids, and can shrink the spread between polarisations.", "The order of its spins splits polarisations that the given structure makes alike, so the spread of the onsets is unsure, and the birefringence may owe something to that order.", "The remaining notes are on the crystal's structure and ground state.", "The crystal's relaxation moved far from the starting structure.", "The crystal's relaxation began in space group R3 with 10 atoms in the primitive cell, and ended within 0.03 Å of the higher symmetry of space group R-3.", "The ground state's band edges weren't searched for again with spin–orbit coupling, so its gap with that may be too wide."]}, "run_times": {"this_property": ["HSE06 single point with band energies (20 atoms, 12 k-points, bands at 8 k-points, spin-polarised): 3.0 min on 32 vCPUs (Intel Xeon).", "r²SCAN+U+rVV10 single point with independent-particle optics (20 atoms, 64 k-points, 292 bands, k·p interpolation between the k-points, spin-polarised): 7.6 min on 16 vCPUs (Intel Xeon).", "r²SCAN+U+rVV10 single point with independent-particle optics (20 atoms, 64 k-points, 1 k-point for the optics, 46 empty bands, spin-polarised): 85 s on 16 vCPUs (AMD EPYC).", "Together these used 4.0 vCPU-hours."]}}